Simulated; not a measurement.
{"formula": "CaTi2SnO6", "space_group": "Amm2", "property": "spontaneous polarisation and its reversal", "method": {"name": "r²SCAN, by the Berry phase along a path from a relaxed non-polar structure, at 0 K", "program": "The DFT code, with our own scripts for that structure, the path, the branch and the barrier", "known_error": "In our tests on 22 ferroelectric phases, the polarisation at 0 K was typically 28% from the one measured at finite temperature and usually too high, by half or more in all five with barriers under 5 meV per atom. At worst it was 6.6 times the measured one in SrBi₂Ta₂O₉ and 3.5 times in Sn₂P₂S₆, or 1.9 and 2.3 times other published values, which we took up only after seeing those misses. No measurement tests the barrier or the field."}, "notes": ["The polarisation is the change from the reference, a non-polar structure halfway to the reversed crystal, on the one branch that the Berry phase follows over 6 points of a path from there to the crystal, which are interpolated and not relaxed. It is the charge that this route carries, and one that moves other atoms, or turns whole molecules, can give another size or the opposite sign.", "The reference was relaxed with its symmetry held, and is given with its own axes, origin and order of sites.", "The shifts of the crystal's sites run from the reference to the crystal, and are measured from the mean of the O atoms.", "The reference is the top of the path. Another route could be easier.", "The ideal field comes from the path's steepest slope of the energy against the polarisation, with the whole crystal turning over at once. Real crystals switch at far lower fields, by moving the walls between domains, if they don't break down first.", "The search went on to far references, which take a large shear, or a shift of over 1.2 Å for some atom or 0.56 Å as a root mean square.", "Of four far references that were found, DFT was given only the one that a learned potential, PET-OMat, chose after relaxing each itself. No value here is the potential's.", "References were sought only in the crystal's primitive cell. An antipolar order that needs a larger cell wasn't tried, and could lie far lower, even below the crystal.", "Where a cation has a lone pair, as Pb, Bi and Sn can, r²SCAN can greatly overstate the polar distortion, as it did in PbTiO₃ and Sn₂P₂S₆.", "The values leave out spin–orbit coupling.", "The remaining notes are on the crystal's structure and ground state.", "The gap in r²SCAN is typically 20 to 30% too narrow, by our tests."], "structure": {"cell": {"a": 3.711, "b": 7.502, "c": 9.218}, "sites": [["Ca", "2a", 0, 0, 0], ["Ti", "4e", 0.5, 0.2485, 0.281], ["Sn", "2a", 0, 0, 0.4975], ["O", "2b", 0.5, 0, 0.366], ["O", "2b", 0.5, 0, 0.8191], ["O", "4d", 0, 0.2383, 0.3482], ["O", "4e", 0.5, 0.1964, 0.0974]], "relaxed_in": "r²SCAN", "starting_structure": "a calculated one, made by putting other elements into a structure from the Materials Project or the Crystallography Open Database and relaxing it with the learned potential PET-OMat"}, "values": {"spontaneous_polarisation_μC_per_cm2": 139, "switching_barrier_upper_bound_meV_per_atom": 87.3, "polar_well_depth_upper_bound_meV_per_atom": 87.3, "ideal_switching_field_upper_bound_MV_per_cm": 14.1, "its_components_along_the_axes_μC_per_cm2": {"c": -139}, "quanta_between_branches_μC_per_cm2": {"c": 115}, "shifts_along_the_polarisation_Å": {"Ca": 0.89, "Ti": 0.6, "Sn": 0.91, "O1": 0.23, "O2": -0.16, "O3": -0.02, "O4": -0.01}, "reference_band_gap_eV": 0.66, "reference_energy_above_the_crystal_meV_per_atom": 87.3, "reference_structure": {"space_group": "Cmmm", "cell": {"a": 7.681, "b": 7.687, "c": 3.928}, "sites": [["Ca", "2a", 0, 0, 0], ["Ti", "4f", 0.25, 0.25, 0.5], ["Sn", "2b", 0.5, 0, 0], ["O", "4e", 0.25, 0.25, 0], ["O", "4h", 0.2945, 0, 0.5], ["O", "4j", 0, 0.198, 0.5]]}}, "ground_state": {"method": "r²SCAN", "program": "dft", "energy_above_hull_meV_per_atom": 39, "magnetic_order": "none"}, "notes_on_the_results": {"notes": ["The path has a gap at every point that was calculated.", "A far one, in space group Cmmm, lies 577 meV per atom above the crystal. It gives no polarisation, since it has no gap, or one under 0.15 eV, in r²SCAN (whose gaps are usually too narrow)."]}, "run_times": {"this_property": ["r²SCAN relaxation, 3 runs (10 atoms): from 13 s (160 k-points, 3 steps) to 15 s (72 k-points, 9 steps) on 4 vCPUs (AMD EPYC), summing to 43 s.", "r²SCAN relaxation (10 atoms, 288 k-points, 4 steps): 11 s on 16 vCPUs (AMD EPYC).", "r²SCAN single point, 2 runs (10 atoms): 12 s (320 k-points) and 23 s (686 k-points) on 4 vCPUs (AMD EPYC).", "r²SCAN single point with band energies, 2 runs (10 atoms, 180 k-points): 9 s (bands at 8 k-points) and 16 s (bands at 171 k-points) on 4 vCPUs (AMD EPYC).", "r²SCAN single point with Berry-phase polarisation, 6 runs (10 atoms, 704 k-points): 26 to 38 s each on 4 vCPUs, summing to 3.5 min.", "The learned potential PET-OMat, screening of polarisation-switching paths (10 atoms, 4 paths): 26 s on 4 vCPUs (AMD EPYC).", "Together these used 26 vCPU-minutes."]}}